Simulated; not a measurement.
{"subject": "A step of wet etching: the Si–O bond of Si(OH)₃–OHf(OH)₃, attacked in water by HF, with 3 further water molecules", "context": "The cluster is a free molecule that stands for one site of a silicate of Hf, with no lattice to hold it. A metal starts with at most four neighbours here, fewer than it has in many solids, and so may react far more easily than its film. Its levels include its uptake of water, which is taken to be fast, so they aren't like for like with a nonmetal's. It can take up only the case's own few waters, which it shares with any second metal, so it may still have too few. The etchant is met in dilute HF. Clusters and etchants are crossed systematically, so this needn't be a workable etch, and one step's rate isn't a film's etch rate.", "cluster_smiles": "[OH][Hf]([OH])([OH])[O:2][Si:1](O)(O)O", "etchant_smiles": "[FH:3]", "numbered_atoms": "1 is the centre, 2 leaves it, and 3 or an atom like it attacks. Protons on N, O, S and halogens are free to move, so the names are of the starting forms.", "total_charge": 0, "method": {"search": "A learned potential (OrbMol-v2), with a correction for the solvent that we fitted to DFT, searched at random for the complexes, intermediates and saddles, with protons passing directly or by way of the other molecules. It kept only paths on which the named etchant breaks the named bond, though a water may bind the centre too, and which leave the cluster's other bonds whole. So an attack by another of the molecules, on another bond or on a capping group may be faster. It also left out structures with a further bridge to a metal, which can be much lower. Most of that search ran on a quicker network that we taught to copy the potential, which then refined the lowest. A second search tried more of the waters on each metal, and other ways of sharing them and their protons, at the minima and saddles of the likelier paths, and a third did so again at those that then seemed to decide the barrier. DFT converged those that seemed clearly lower, and ωB97M-V chose among them. B3LYP-D4 binds each of a metal's ligands about 10 kJ/mol more weakly than ωB97M-V. That, and its liking for H₃O⁺, were then allowed for in choosing those forms, the paths and the side wells. All structures are closed shells, so no path by way of radicals, or of the solid's own electrons and holes, was searched.", "structures_and_vibrations": "B3LYP-D4 in PySCF, in a C-PCM continuum of water with SMD's radii (but at least 2 Å for metals), then converged the lowest candidates, followed each saddle downhill to both its ends by relaxations in short steps, and gave the vibrations, by differences of its forces. Its basis is def2-SVP on H to F, and def2-TZVP on heavier atoms without the main groups' f functions, with diffuse functions on N, chalcogens and halogens. Every structure, vibration and energy here is from DFT or beyond. ", "energies": "Final energies are single points by PySCF, in the def2-TZVPD basis with density fitting, in SMD's continuum of water at 25 °C, with SMD18's radii for Br and I and at least 2 Å for each metal. Elements past Kr have def2's scalar-relativistic core potentials, and there is no other relativity, no spin–orbit coupling and no counterpoise correction. The second continuum is C-PCM, with 1.2 times the van der Waals radii (1.32 Å for H, and at least 2.4 Å for metals) and no surface tensions. The values in a vacuum are on the same structures. There most ions with two or more negative charges don't bind their last electrons, which only the basis holds in. CCSD(T) is a composite estimate of its basis limit in a vacuum, with ωB97M-V's solvation energy added: Hartree–Fock in quadruple zeta, MP2's correlation extrapolated from triple and quadruple zeta (both by PySCF), and Psi4's DLPNO-CCSD(T) less its local MP2 in triple zeta, with its normal cut-offs, but for a tight one on pairs and looser ones on triples. The bases are jun-cc-pV(n+d)Z for H, B to F and Al to Cl, cc-pwCVnZ for the d block, and aug-cc-pwCVnZ less its highest diffuse shell for the heavier p block, with core potentials from Cu on. The d block's outer cores and the heavier p block's d shells are correlated, and other cores are frozen. On 14 small reactions of ours, the local approximation was 0.014 eV (0.6% of their mean size) from canonical CCSD(T) on average, and at most 0.04 eV (3%), and bound every complex a little too weakly.", "charges_and_bond_orders": "Charges, Wiberg's bond orders (both in intrinsic atomic orbitals) and frontier levels are ωB97M-V's in SMD. Atoms are numbered by their lines in that point's own structure, and angles are in degrees.", "free_energies": "A free energy adds to each method's energy the zero-point and thermal terms of a rigid rotor and harmonic oscillator, with Grimme's free-rotor entropy for soft modes, at 1 mol/L. Each state is the lowest arrangement that was found for it, with no symmetry number or entropy of conformers, so values are for one bond. Changes of conformer and of hydrogen bonds, the moves of protons away from an intermediate's centre or within the reactants' and products' complexes, and a metal's uptake of water are all taken to be fast.", "barriers_and_rates": "The barrier is the largest rise in free energy along the path, from the separate reactants, their complex, or any intermediate that is reached before that rise's top. B3LYP-D4, with estimated thermal terms, judges which minima off the path are so reached. But where such a minimum seemed deep enough to raise the barrier, and its way in lay within about 30 kJ/mol of that top, ωB97M-V at 25 °C settles it for all methods. Every method's barrier is along the path that is lowest by ωB97M-V, which needn't be its own lowest. Rates are Eyring's, with no tunnelling or recrossing. The continuum is that of pure water at 25 °C at every temperature, which is a rough stand-in for a hot or concentrated bath, and its own entropy is counted in the energy. Bringing molecules together costs a gas's entropy here, so a barrier from the separate reactants probably grows too fast with temperature, by roughly 15 kJ/mol in 100 K, and these rates give no reliable activation energy."}, "known_errors": "These calculations missed their check against measurements, in every method. On 31 measured rates of molecules in water, ωB97M-V's barriers are 13 kJ/mol (17%) off on average, which is over a hundredfold in rate. It orders 49 of 53 clearly different pairs of molecules' rates rightly, but its differences are about as far off as the measured ones are large. Against 19 etch rates of Si, Ge and their compounds, each taken as one site's barrier, it's 27 kJ/mol (30%) off, and orders only 16 of 21 clear pairs rightly, so it doesn't predict selectivities. Its 22 activation energies are 30 kJ/mol (51%) too low on average. No molecule tested an oxidation, fluoride's attack on Si, or any bond of Si or Ge but Si–O, and nothing tested HfO₂, ZrO₂, a low-k film or any III–V compound but AlN. For Si–O bonds, ωB97M-V's barriers are 13 kJ/mol (19%) too high on average for four methylsiloxanes with H₃O⁺ and OH⁻, but 30 (30%) too low against six etch rates of silica. In our own tests, three new searches in place of the one, with an earlier and less thorough way of following them up, moved 102 barriers by 4 kJ/mol (6%) on average, 13 of them by over 10, and by at most 26. Converging and vibrating the structures again in a triple-zeta basis on every atom moved 21 smaller cases' barriers by 1.2 kJ/mol (1.4%) on average, and by at most 4. The forces leave out the grid's response. Adding it, on a finer grid, moved 34 structures' free energies by 0.3 kJ/mol on average (0.4% of a typical barrier), and by at most 3.", "separate_reactants": {"about": "The zero of every level is the cluster alone at 1 mol/L, and the etchant together with its waters at 1 mol/L, each in the continuum. Its metal has taken up no more water there, so the other levels include any that it then binds.", "cluster": {"centre": "Si2", "centre's_charge": 1.95, "centre's_neighbours": [{"atoms": "Si2–O5", "group": "O(Hf), which leaves", "length_ang": 1.604, "bond_order": 0.79, "charge": -0.96, "hydrogen_bonds_accepted": 0}, {"atoms": "Si2–O1", "group": "OH", "length_ang": 1.641, "bond_order": 0.73, "charge": -0.93, "hydrogen_bonds_accepted": 0, "angle_from_the_leaving_atom": 114}, {"atoms": "Si2–O3", "group": "OH", "length_ang": 1.641, "bond_order": 0.73, "charge": -0.92, "hydrogen_bonds_accepted": 0, "angle_from_the_leaving_atom": 107}, {"atoms": "Si2–O4", "group": "OH", "length_ang": 1.645, "bond_order": 0.73, "charge": -0.92, "hydrogen_bonds_accepted": 0, "angle_from_the_leaving_atom": 112}], "highest_filled_eV": -11.06, "lowest_empty_eV": 0.476, "imaginary_modes_counted_as_real_per_cm": ["8i"]}, "etchant_with_its_waters": {"molecules": "HF + 3 H₂O", "highest_filled_eV": -11.694}}, "mechanism": "associative: the centre takes a new group, and the bond breaks afterwards", "lowest_path_found": [{"point": "the reactants' complex", "molecules": "HfSiH₁₁O₉⁺ + F⁻ + H₂O", "free_energy_at_25_C_kJ_per_mol": {"ωB97M-V": -62.3, "PBE0-D3(BJ)": -48.6, "r²SCAN-D4": -62.3, "LC-ωPBE-D3(BJ)": -57.8, "ωB97M-V in C-PCM": -75.2}, "energy_without_thermal_terms_by_ωB97M-V_kJ_per_mol": -140.0, "centre": "Si6", "centre's_charge": 1.92, "centre's_neighbours": [{"atoms": "Si6–O5", "group": "O(Hf), which leaves", "length_ang": 1.616, "bond_order": 0.78, "charge": -0.94, "hydrogen_bonds_accepted": 0}, {"atoms": "Si6–O7", "group": "OH", "length_ang": 1.642, "bond_order": 0.73, "charge": -0.92, "hydrogen_bonds_accepted": 0, "angle_from_the_leaving_atom": 113}, {"atoms": "Si6–O8", "group": "OH", "length_ang": 1.645, "bond_order": 0.73, "charge": -0.94, "hydrogen_bonds_accepted": 0, "angle_from_the_leaving_atom": 111}, {"atoms": "Si6–O9", "group": "OH", "length_ang": 1.641, "bond_order": 0.75, "charge": -0.96, "hydrogen_bonds_accepted": 0, "angle_from_the_leaving_atom": 110}]}, {"point": "saddle 1", "what": "Between the two ends of its descents, Si6–F10 forms.", "unstable_mode_per_cm": "152i", "that_mode_mostly_changes": ["Si6–F10"], "free_energy_at_25_C_kJ_per_mol": {"ωB97M-V": -21.0, "PBE0-D3(BJ)": -1.8, "r²SCAN-D4": -20.0, "LC-ωPBE-D3(BJ)": -13.6, "ωB97M-V in C-PCM": -40.0}, "energy_without_thermal_terms_by_ωB97M-V_kJ_per_mol": -108.6, "centre": "Si6", "centre's_charge": 1.88, "centre's_neighbours": [{"atoms": "Si6–O5", "group": "O(Hf), which leaves", "length_ang": 1.623, "bond_order": 0.77, "charge": -0.97, "hydrogen_bonds_accepted": 0}, {"atoms": "Si6–O7", "group": "OH", "length_ang": 1.685, "bond_order": 0.66, "charge": -0.9, "hydrogen_bonds_accepted": 1, "angle_from_the_leaving_atom": 115}, {"atoms": "Si6–O8", "group": "OH", "length_ang": 1.66, "bond_order": 0.73, "charge": -0.92, "hydrogen_bonds_accepted": 0, "angle_from_the_leaving_atom": 122}, {"atoms": "Si6–O9", "group": "OH", "length_ang": 1.712, "bond_order": 0.6, "charge": -0.9, "hydrogen_bonds_accepted": 1, "angle_from_the_leaving_atom": 97}, {"atoms": "Si6–F10", "group": "F", "length_ang": 2.075, "bond_order": 0.27, "charge": -0.66, "hydrogen_bonds_accepted": 1, "angle_from_the_leaving_atom": 87}]}, {"point": "intermediate 1", "what": "an adduct", "molecules": "HfSiH₁₁O₉F + H₂O", "free_energy_at_25_C_kJ_per_mol": {"ωB97M-V": -28.9, "PBE0-D3(BJ)": -10.2, "r²SCAN-D4": -28.4, "LC-ωPBE-D3(BJ)": -21.7, "ωB97M-V in C-PCM": -47.2}, "energy_without_thermal_terms_by_ωB97M-V_kJ_per_mol": -116.6, "centre": "Si6", "centre's_charge": 1.88, "centre's_neighbours": [{"atoms": "Si6–O5", "group": "O(Hf), which leaves", "length_ang": 1.642, "bond_order": 0.73, "charge": -0.97, "hydrogen_bonds_accepted": 0}, {"atoms": "Si6–O7", "group": "OH", "length_ang": 1.677, "bond_order": 0.71, "charge": -0.92, "hydrogen_bonds_accepted": 0, "angle_from_the_leaving_atom": 123}, {"atoms": "Si6–O8", "group": "OH", "length_ang": 1.767, "bond_order": 0.53, "charge": -0.89, "hydrogen_bonds_accepted": 1, "angle_from_the_leaving_atom": 92}, {"atoms": "Si6–O9", "group": "OH", "length_ang": 1.701, "bond_order": 0.64, "charge": -0.9, "hydrogen_bonds_accepted": 1, "angle_from_the_leaving_atom": 115}, {"atoms": "Si6–F10", "group": "F", "length_ang": 1.811, "bond_order": 0.42, "charge": -0.63, "hydrogen_bonds_accepted": 1, "angle_from_the_leaving_atom": 91}]}, {"point": "saddle 2", "what": "Between the two ends of its descents, H20 moves from O12 to O13 and H26 moves from O13 to O5.", "unstable_mode_per_cm": "522i", "that_mode_mostly_changes": ["O12–H20", "O5–H26", "O13–H20"], "free_energy_at_25_C_kJ_per_mol": {"ωB97M-V": 1.3, "PBE0-D3(BJ)": 13.2, "r²SCAN-D4": -8.6, "LC-ωPBE-D3(BJ)": 3.3, "ωB97M-V in C-PCM": -19.7}, "energy_without_thermal_terms_by_ωB97M-V_kJ_per_mol": -80.0, "centre": "Si6", "centre's_charge": 1.9, "centre's_neighbours": [{"atoms": "Si6–O5", "group": "O(Hf), which leaves", "length_ang": 1.718, "bond_order": 0.59, "charge": -0.96, "hydrogen_bonds_accepted": 1}, {"atoms": "Si6–O7", "group": "OH", "length_ang": 1.68, "bond_order": 0.7, "charge": -0.92, "hydrogen_bonds_accepted": 0, "angle_from_the_leaving_atom": 92}, {"atoms": "Si6–O8", "group": "OH", "length_ang": 1.703, "bond_order": 0.64, "charge": -0.87, "hydrogen_bonds_accepted": 1, "angle_from_the_leaving_atom": 92}, {"atoms": "Si6–O9", "group": "OH", "length_ang": 1.702, "bond_order": 0.64, "charge": -0.88, "hydrogen_bonds_accepted": 1, "angle_from_the_leaving_atom": 91}, {"atoms": "Si6–F10", "group": "F", "length_ang": 1.768, "bond_order": 0.46, "charge": -0.67, "hydrogen_bonds_accepted": 0, "angle_from_the_leaving_atom": 179}], "other_changing_bonds": [{"atoms": "O5–H26", "length_ang": 1.413, "bond_order": 0.25}, {"atoms": "O12–H20", "length_ang": 1.343, "bond_order": 0.31}, {"atoms": "O13–H20", "length_ang": 1.112, "bond_order": 0.52}, {"atoms": "O13–H26", "length_ang": 1.085, "bond_order": 0.56}]}, {"point": "intermediate 2", "what": "an adduct", "molecules": "HfSiH₁₁O₉F + H₂O", "free_energy_at_25_C_kJ_per_mol": {"ωB97M-V": -44.8, "PBE0-D3(BJ)": -24.1, "r²SCAN-D4": -39.5, "LC-ωPBE-D3(BJ)": -37.3, "ωB97M-V in C-PCM": -63.7}, "energy_without_thermal_terms_by_ωB97M-V_kJ_per_mol": -131.6, "centre": "Si6", "centre's_charge": 1.92, "centre's_neighbours": [{"atoms": "Si6–O5", "group": "OH(Hf), which leaves", "length_ang": 1.803, "bond_order": 0.48, "charge": -0.84, "hydrogen_bonds_accepted": 0}, {"atoms": "Si6–O7", "group": "OH", "length_ang": 1.669, "bond_order": 0.72, "charge": -0.92, "hydrogen_bonds_accepted": 0, "angle_from_the_leaving_atom": 88}, {"atoms": "Si6–O8", "group": "OH", "length_ang": 1.685, "bond_order": 0.66, "charge": -0.88, "hydrogen_bonds_accepted": 1, "angle_from_the_leaving_atom": 89}, {"atoms": "Si6–O9", "group": "OH", "length_ang": 1.685, "bond_order": 0.66, "charge": -0.88, "hydrogen_bonds_accepted": 1, "angle_from_the_leaving_atom": 89}, {"atoms": "Si6–F10", "group": "F", "length_ang": 1.722, "bond_order": 0.5, "charge": -0.65, "hydrogen_bonds_accepted": 0, "angle_from_the_leaving_atom": 180}]}, {"point": "saddle 3", "what": "Between the two ends of its descents, Si6–O5 breaks.", "unstable_mode_per_cm": "79i", "that_mode_mostly_changes": ["O5–Si6"], "free_energy_at_25_C_kJ_per_mol": {"ωB97M-V": -15.9, "PBE0-D3(BJ)": 5.7, "r²SCAN-D4": -13.2, "LC-ωPBE-D3(BJ)": -3.8, "ωB97M-V in C-PCM": -33.8}, "energy_without_thermal_terms_by_ωB97M-V_kJ_per_mol": -101.9, "centre": "Si6", "centre's_charge": 1.97, "centre's_neighbours": [{"atoms": "Si6–O5", "group": "OH(Hf), which leaves", "length_ang": 2.569, "bond_order": 0.12, "charge": -0.87, "hydrogen_bonds_accepted": 0}, {"atoms": "Si6–O7", "group": "OH", "length_ang": 1.612, "bond_order": 0.81, "charge": -0.94, "hydrogen_bonds_accepted": 0, "angle_from_the_leaving_atom": 83}, {"atoms": "Si6–O8", "group": "OH", "length_ang": 1.664, "bond_order": 0.67, "charge": -0.86, "hydrogen_bonds_accepted": 2, "angle_from_the_leaving_atom": 77}, {"atoms": "Si6–O9", "group": "OH", "length_ang": 1.634, "bond_order": 0.76, "charge": -0.91, "hydrogen_bonds_accepted": 0, "angle_from_the_leaving_atom": 77}, {"atoms": "Si6–F10", "group": "F", "length_ang": 1.628, "bond_order": 0.59, "charge": -0.61, "hydrogen_bonds_accepted": 0, "angle_from_the_leaving_atom": 175}]}, {"point": "the products' complex", "molecules": "HfH₈O₆ + SiH₃O₃F + H₂O", "free_energy_at_25_C_kJ_per_mol": {"ωB97M-V": -38.3, "PBE0-D3(BJ)": -23.7, "r²SCAN-D4": -38.3, "LC-ωPBE-D3(BJ)": -29.6, "ωB97M-V in C-PCM": -57.8}, "energy_without_thermal_terms_by_ωB97M-V_kJ_per_mol": -113.0, "centre": "Si6", "centre's_charge": 2.0, "centre's_neighbours": [{"atoms": "Si6–O5", "group": "OH(Hf), which leaves", "length_ang": 5.872, "bond_order": 0, "charge": -0.87, "hydrogen_bonds_accepted": 0}, {"atoms": "Si6–O7", "group": "OH", "length_ang": 1.61, "bond_order": 0.81, "charge": -0.96, "hydrogen_bonds_accepted": 0}, {"atoms": "Si6–O8", "group": "OH", "length_ang": 1.649, "bond_order": 0.7, "charge": -0.9, "hydrogen_bonds_accepted": 1}, {"atoms": "Si6–O9", "group": "OH", "length_ang": 1.617, "bond_order": 0.8, "charge": -0.95, "hydrogen_bonds_accepted": 0}, {"atoms": "Si6–F10", "group": "F", "length_ang": 1.607, "bond_order": 0.63, "charge": -0.59, "hydrogen_bonds_accepted": 0}]}], "barrier": {"at_25_C_kJ_per_mol": {"ωB97M-V": 63.5, "PBE0-D3(BJ)": 61.9, "r²SCAN-D4": 53.7, "LC-ωPBE-D3(BJ)": 61.1, "ωB97M-V in C-PCM": 55.6}, "range_over_the_methods_kJ_per_mol": 9.8, "that_range_as_percent_of_ωB97M-V's_barrier": 15, "by_ωB97M-V_it_runs": "from the reactants' complex to saddle 2", "its_parts_by_ωB97M-V_kJ_per_mol": {"energy_in_a_vacuum": -9.0, "the_continuum": 69.0, "zero_point_energy": -4.9, "thermal_enthalpy": -7.1, "minus_T_times_entropy": 15.6}, "the_same_rise_by_the_structures'_B3LYP-D4_kJ_per_mol": 78.2}, "rates": [{"celsius": 25, "barrier_by_ωB97M-V_kJ_per_mol": 63.5, "log10_of_the_rate_per_second_with_1_mol_per_L_of_etchant": {"ωB97M-V": 1.7, "PBE0-D3(BJ)": 2.0, "r²SCAN-D4": 3.4, "LC-ωPBE-D3(BJ)": 2.1, "ωB97M-V in C-PCM": 3.1}}, {"celsius": 80, "barrier_by_ωB97M-V_kJ_per_mol": 66.0, "log10_of_the_rate_per_second_with_1_mol_per_L_of_etchant": {"ωB97M-V": 3.1, "PBE0-D3(BJ)": 3.4, "r²SCAN-D4": 4.6, "LC-ωPBE-D3(BJ)": 3.5, "ωB97M-V in C-PCM": 4.3}}], "another_path": {"mechanism": "associative: the centre takes a new group, and the bond breaks afterwards", "points": ["the reactants' complex", {"point": "saddle 4", "what": "Between the two ends of its descents, Si6–F10 forms and H18 moves from F10 to O5.", "unstable_mode_per_cm": "183i", "that_mode_mostly_changes": ["Si6–F10"], "free_energy_at_25_C_kJ_per_mol": {"ωB97M-V": 2.8, "PBE0-D3(BJ)": 21.9, "r²SCAN-D4": 4.2, "LC-ωPBE-D3(BJ)": 10.6, "ωB97M-V in C-PCM": -7.3}, "energy_without_thermal_terms_by_ωB97M-V_kJ_per_mol": -80.5, "centre": "Si6", "centre's_charge": 1.92, "centre's_neighbours": [{"atoms": "Si6–O5", "group": "OH(Hf), which leaves", "length_ang": 1.699, "bond_order": 0.61, "charge": -0.83, "hydrogen_bonds_accepted": 0}, {"atoms": "Si6–O7", "group": "OH", "length_ang": 1.663, "bond_order": 0.69, "charge": -0.89, "hydrogen_bonds_accepted": 1, "angle_from_the_leaving_atom": 110}, {"atoms": "Si6–O8", "group": "OH", "length_ang": 1.644, "bond_order": 0.73, "charge": -0.96, "hydrogen_bonds_accepted": 0, "angle_from_the_leaving_atom": 100}, {"atoms": "Si6–O9", "group": "OH", "length_ang": 1.637, "bond_order": 0.77, "charge": -0.9, "hydrogen_bonds_accepted": 0, "angle_from_the_leaving_atom": 119}, {"atoms": "Si6–F10", "group": "F", "length_ang": 2.259, "bond_order": 0.2, "charge": -0.71, "hydrogen_bonds_accepted": 1, "angle_from_the_leaving_atom": 78}]}, "intermediate 2", "saddle 3", "the products' complex"], "barrier_at_25_C_kJ_per_mol": {"ωB97M-V": 65.1, "PBE0-D3(BJ)": 70.5, "r²SCAN-D4": 66.5, "LC-ωPBE-D3(BJ)": 68.5, "ωB97M-V in C-PCM": 68.0}}, "net_reaction": {"about": "That bond's reaction with the neutral reagent, between separate molecules in the continuum with no explicit water, each at 1 mol/L but for water, which is pure. Against eight measured equilibria, ωB97M-V's net reactions are 28 kJ/mol (109%) too favourable for the four in which HF replaces a borate's OH, and 6 (47%) off on average for the rest. Against the NBS tables (Wagman et al., J. Phys. Chem. Ref. Data 11, Suppl. 2, 1982), ωB97M-V in SMD hydrates a lone HF 14 kJ/mol (43%) too weakly, and a water 4 kJ/mol (16%) too strongly, which by itself makes the side with HF too high.", "smiles": "F + O[Si](O)(O)[O][Hf]([OH])([OH])[OH] >> O[Si](O)(O)F + [OH][Hf]([OH])([OH])[OH]", "free_energy_at_25_C_kJ_per_mol": {"ωB97M-V": -19.0, "PBE0-D3(BJ)": -17.5, "r²SCAN-D4": -23.0, "LC-ωPBE-D3(BJ)": -16.0, "CCSD(T)": -17.5, "ωB97M-V in C-PCM": -16.3}, "energy_without_thermal_terms_by_ωB97M-V_kJ_per_mol": -6.5}, "starts_in_the_search": 10449, "series": ["Si(OH)₃ bound to a metal through O, in which what changes is the group that leaves", "Si(OH)₃–OHf(OH)₃ with each etchant"], "structures_ang": {"the separate cluster": ["O -0.300 -2.809 -0.740", "Si 0.590 -1.443 -0.924", "O 2.112 -1.805 -0.427", "O 0.526 -1.087 -2.529", "O 0.088 -0.215 -0.023", "Hf -0.553 1.296 1.098", "O 0.951 2.336 1.858", "O -1.568 0.622 2.669", "O -1.733 2.408 -0.042", "H -1.202 -2.825 -1.094", "H 2.586 -2.518 -0.880", "H 0.866 -0.228 -2.821", "H 1.786 2.543 1.414", "H -2.503 0.371 2.677", "H -1.649 3.352 -0.239"], "the reactants' complex": ["O 3.119 1.110 -0.477", "Hf 0.882 0.860 -0.979", "O 0.621 2.834 -1.062", "O 1.451 0.616 -2.878", "O -1.011 0.221 -1.022", "Si -2.401 -0.431 -0.520", "O -3.680 0.006 -1.452", "O -2.826 0.135 0.964", "O -2.288 -2.069 -0.527", "F -0.158 -2.667 0.850", "O 0.821 1.082 1.293", "O 1.437 -1.210 -0.359", "O -0.671 -0.748 2.485", "H 3.356 1.450 0.401", "H 0.382 3.499 -0.404", "H 1.668 -0.201 -3.348", "H -3.629 -0.159 -2.405", "H -2.184 -0.094 1.672", "H -1.490 -2.416 -0.041", "H -0.583 -0.956 3.427", "H 0.291 0.407 1.813", "H 3.669 1.592 -1.117", "H 2.337 -1.394 -0.050", "H 0.797 -1.841 0.142", "H -0.459 -1.583 1.976", "H 0.551 1.956 1.615"], "saddle 1": ["O 1.569 -1.706 -1.231", "Hf 0.623 0.267 -1.535", "O -1.231 -0.977 -0.883", "O 2.342 1.113 -2.097", "O 0.618 0.637 0.453", "Si -0.311 0.716 1.782", "O -1.856 0.069 1.600", "O -0.012 1.798 3.005", "O 0.352 -0.645 2.582", "F -1.210 2.371 0.909", "O -0.100 -0.094 -3.375", "O -0.627 2.096 -1.490", "O 1.222 -2.705 1.123", "H 2.503 -1.803 -1.476", "H -1.640 -0.753 -0.012", "H 3.030 1.436 -1.499", "H -2.498 0.740 1.321", "H -0.345 2.685 2.799", "H -0.040 -0.869 3.437", "H 0.526 -3.381 1.116", "H 0.868 -1.964 1.692", "H 1.445 -2.132 -0.311", "H -1.367 2.214 -2.104", "H -0.942 2.298 -0.539", "H -1.951 -1.132 -1.513", "H -0.968 -0.279 -3.755"], "intermediate 1": ["O 1.820 -1.606 -0.927", "Hf 0.778 0.259 -1.462", "O -1.163 -0.994 -1.048", "O 2.433 1.307 -1.869", "O 0.524 0.652 0.496", "Si -0.645 0.820 1.638", "O -0.498 1.832 2.966", "O -1.450 2.095 0.716", "O -1.990 -0.204 1.445", "F 0.110 -0.482 2.646", "O 0.393 -0.335 -3.347", "O -0.643 1.947 -1.677", "O 1.379 -2.481 1.465", "H 2.190 -2.656 1.966", "H -1.648 -0.800 -0.207", "H 2.952 1.808 -1.225", "H -0.091 1.398 3.730", "H -2.340 2.337 1.004", "H -1.935 -1.010 1.981", "H 1.675 -1.983 0.008", "H 0.932 -1.733 1.935", "H 1.816 -2.349 -1.552", "H -1.328 1.908 -2.363", "H -1.099 2.097 -0.766", "H -1.825 -1.071 -1.751", "H -0.347 -0.757 -3.801"], "saddle 2": ["O 0.682 1.010 -1.742", "Hf -0.765 1.461 -0.001", "O -2.077 1.716 1.498", "O -2.190 0.064 -1.072", "O 0.089 -0.334 0.629", "Si 0.378 -1.954 0.133", "O 1.008 -2.361 1.637", "O -1.270 -2.194 -0.223", "O 1.399 -1.424 -1.122", "F 0.669 -3.612 -0.408", "O -1.422 2.919 -1.218", "O 0.811 2.513 0.939", "O 1.835 0.639 2.084", "H 1.035 0.075 -1.668", "H -2.190 1.120 2.251", "H -2.257 0.127 -2.037", "H 1.309 -3.278 1.688", "H -1.959 -0.891 -0.844", "H 1.730 -2.127 -1.700", "H 1.493 1.609 1.660", "H -1.357 3.105 -2.163", "H 0.405 1.152 -2.660", "H 1.600 0.612 3.026", "H 1.408 3.051 0.399", "H -1.465 -3.054 -0.622", "H 1.100 0.057 1.536"], "intermediate 2": ["O 1.142 1.000 -0.971", "Hf -0.304 1.691 0.657", "O -1.589 1.851 2.190", "O -1.684 0.313 -0.540", "O 0.293 -0.318 1.445", "Si 0.632 -2.007 0.911", "O 0.947 -2.391 2.504", "O -0.932 -2.085 0.289", "O 1.833 -1.401 -0.103", "F 0.958 -3.617 0.397", "O -1.004 3.145 -0.539", "O 1.242 2.676 1.484", "O -0.613 0.613 -3.068", "H 1.524 0.105 -0.749", "H -1.704 1.241 2.931", "H -1.498 0.368 -1.507", "H 1.192 -3.315 2.651", "H -1.533 -0.640 -0.288", "H 2.240 -2.062 -0.684", "H -0.524 -0.144 -3.669", "H -1.743 3.083 -1.158", "H 0.676 0.888 -1.832", "H -0.873 1.359 -3.632", "H 2.106 2.808 1.069", "H -1.134 -2.897 -0.199", "H 0.349 -0.264 2.412"], "saddle 3": ["O -0.526 0.046 1.717", "Hf 1.262 1.114 0.585", "O 2.948 1.829 -0.255", "O -0.076 2.600 0.137", "O 0.443 0.120 -1.056", "Si -2.063 -0.080 -1.582", "O -2.086 1.466 -1.125", "O -1.861 -1.180 -0.350", "O -1.366 -0.471 -3.007", "F -3.622 -0.337 -1.974", "O 1.800 1.589 2.472", "O 2.122 -0.976 0.974", "O 0.370 -2.849 0.251", "H -1.100 0.631 2.235", "H 3.102 1.870 -1.209", "H -0.393 3.233 0.796", "H -1.309 1.905 -0.659", "H -2.653 -1.686 -0.104", "H -0.415 -0.281 -3.042", "H -0.409 -2.334 -0.050", "H 0.787 -0.759 -1.269", "H -1.113 -0.431 1.085", "H 1.515 -1.733 0.722", "H 2.431 -1.151 1.877", "H 0.638 -3.380 -0.516", "H 1.573 1.244 3.344"], "the products' complex": ["O 0.640 0.624 -2.160", "Hf 0.244 -1.096 -1.109", "O 1.418 -0.535 0.540", "O -1.335 0.145 0.063", "O -1.248 -1.790 -2.271", "Si 0.963 2.928 0.436", "O 1.498 1.841 1.495", "O -0.684 2.844 0.443", "O 1.554 2.807 -1.065", "F 1.404 4.378 0.971", "O -0.476 -2.709 0.397", "O 1.651 -2.325 -1.860", "O -1.643 -1.283 2.392", "H 0.121 0.838 -2.949", "H 1.492 0.868 1.168", "H -1.542 -0.220 0.955", "H -1.104 -3.355 0.036", "H -1.188 1.110 0.185", "H 1.246 1.978 -1.561", "H -1.101 -1.036 3.158", "H -0.898 -2.338 1.212", "H 2.227 -1.031 0.726", "H -2.507 -1.537 2.755", "H 2.579 -2.335 -1.589", "H -1.182 3.399 -0.178", "H -2.129 -2.173 -2.190"], "saddle 4": ["O -0.331 -2.132 -1.691", "Hf 1.130 -1.396 -0.483", "O 1.334 -2.836 0.869", "O 2.744 -1.771 -1.558", "O -0.741 -0.568 0.656", "Si -2.151 0.172 0.065", "O -1.761 1.443 -0.934", "O -2.646 -0.977 -1.001", "O -3.471 0.275 1.028", "F -1.432 1.654 1.612", "O 0.792 0.575 -1.642", "O 2.137 0.113 0.833", "O 0.998 2.402 1.248", "H -1.892 -1.495 -1.386", "H 0.764 -3.100 1.603", "H 3.085 -1.436 -2.397", "H -1.546 2.250 -0.437", "H -0.436 -0.078 1.443", "H -3.354 0.937 1.728", "H 0.040 2.174 1.441", "H -0.086 1.016 -1.543", "H -0.200 -2.179 -2.649", "H 1.721 1.022 1.024", "H 2.522 -0.211 1.663", "H 1.323 2.875 2.029", "H 1.458 1.271 -1.520"]}, "run_times": ["search by a learned potential (OrbMol-v2) plus a model of solvation (26 atoms): 628 s on 32 vCPUs (AMD EPYC).", "convergence of saddles, with the descents to their ends, by B3LYP-D4 in C-PCM water, in PySCF, 4 runs (26 atoms): 725 to 952 s each on 8 vCPUs (AMD EPYC, Intel Xeon).", "relaxation of the lowest candidates by B3LYP-D4 in C-PCM water, in PySCF, 5 runs (15 to 26 atoms): 341 to 566 s each on 8 vCPUs (AMD EPYC, Intel Xeon).", "search by a learned potential (OrbMol-v2) plus a model of solvation, 5 runs (11 to 26 atoms): 125 to 1,306 s each on 16 vCPUs (AMD EPYC, Intel Xeon).", "vibrations by B3LYP-D4 in C-PCM water, in PySCF, 8 runs (26 atoms): 594 to 782 s each on 32 vCPUs (AMD EPYC, Intel Xeon).", "def2-TZVPD single points in PySCF, in four functionals in SMD water, and in ωB97M-V also in C-PCM and a vacuum, 8 runs (26 atoms): 622 to 856 s each on 8 vCPUs (AMD EPYC, Intel Xeon).", "vibrations by B3LYP-D4 in C-PCM water, in PySCF (15 atoms): 235 s on 16 vCPUs (AMD EPYC).", "relaxation of the lowest candidates by B3LYP-D4 in C-PCM water, in PySCF, 8 runs (2 to 11 atoms): 12 to 189 s each on 4 vCPUs (AMD EPYC, Intel Xeon).", "vibrations by B3LYP-D4 in C-PCM water, in PySCF, 5 runs (2 to 11 atoms): 7 to 174 s each on 4 vCPUs (AMD EPYC, Intel Xeon).", "def2-TZVPD single points in PySCF, in four functionals in SMD water, and in ωB97M-V also in C-PCM and a vacuum, 6 runs (2 to 15 atoms): 11 to 438 s each on 4 vCPUs (AMD EPYC, Intel Xeon).", "search by a learned potential (OrbMol-v2) plus a model of solvation, 3 runs (2 to 9 atoms): 11 to 290 s each on 4 vCPUs (AMD EPYC)."]}